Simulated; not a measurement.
{"formula": "MnNi2RhN", "space_group": "P4/mmm", "property": "magnetic ground state among collinear orders", "method": {"name": "r²SCAN", "program": "dft", "known_error": "On metals of V to Ni other than oxides and halides in our tests, it told rightly whether a magnet has a net moment or is an antiferromagnet in 82 of 96, made strong magnets' net moments 14% too large on average, and gave moments to 13 of 22 that have no magnetic order. Its competing phases and elements may have used any of our builds. Put on one zero, their energies agreed within 0.13 meV per atom in nine of ten, but about one magnetic run in fifty ended in another state."}, "notes": ["The moments are spins alone, and a site's is that within a sphere whose radius is about 0.4 of its atom's shortest bond.", "Moments that are too large can reverse the polarisation's sign, as they do in iron.", "In our tests r²SCAN made most magnetic metals' net moments too large, a few by over half. A weak moment can be several times too large, and even a large one may not be real."], "caution": "Some of these results are doubtful; see the notes after them.", "structure": {"cell": {"a": 3.764, "c": 3.892}, "sites": [["Mn", "1a", 0, 0, 0], ["Ni", "2e", 0, 0.5, 0.5], ["Rh", "1c", 0.5, 0.5, 0], ["N", "1b", 0, 0, 0.5]], "relaxed_in": "r²SCAN", "starting_structure": "a calculated one from the Alexandria database"}, "values": {"magnetic_order": "ferrimagnetic", "kind_of_order_is_decided_in_this_method": true, "net_moment_μB_per_formula_unit": 0.39, "magnetisation_T": 0.081, "site_moments_μB": {"Mn": [3.07, -3.07], "Ni": [0.58, 0.28, -0.63], "Rh": [0.74, -0.46], "N": [0.06, -0.06, 0.0]}, "spin_polarisation_at_fermi_level_percent": -7, "list_of_orders": [{"order": "the ground state's order (spins opposed in none of the Mn–Mn pairs at 3.76 Å and half at 3.91 Å)", "energy_meV_per_magnetic_atom": -2.7}, {"order": "parallel spins", "energy_meV_per_magnetic_atom": 0}, {"order": "spins opposed in none of the Mn–Mn pairs at 3.76 Å and all at 3.91 Å", "energy_meV_per_magnetic_atom": 8.3}, {"order": "spins opposed in all of the Mn–Mn pairs at 3.76 Å and none at 3.91 Å", "energy_meV_per_magnetic_atom": 10.9}]}, "ground_state": {"method": "r²SCAN", "program": "dft", "energy_above_hull_meV_per_atom": 89}, "notes_on_the_results": {"notes": ["By their coarse meshes of k-points, the list's energies can be several meV off.", "The polarisation is averaged over about 0.1 eV, and is negative since it favours the minority spin.", "Spins are parallel out to 3.76 Å, and opposed in half of the Mn–Mn pairs at 3.89 Å and in none of the Mn–Ni pairs at 4.64 Å. That leaves out the Ni atoms with smaller moments. The pairs that N bridges at over 140° are Ni–N–Ni at 3.76 Å (180°), all parallel; and Mn–N–Mn at 3.89 Å (180°), half opposed.", "This is the lowest state found from eight collinear starts. The list's distances and energies, per magnetic atom, are from rougher runs with fewer k-points, on the structure relaxed from parallel spins. With the two compared states relaxed and with the full k-points, this state lies 4.8 meV per magnetic atom below parallel spins. The list leaves out further states, from +17.6 up. The atoms that count as magnetic here are all of the Mn and half of the Ni.", "In its magnetic order, a distortion shifts atoms by up to 0.02 Å, which is averaged out in the structure that is given. Before that averaging, half of Mn has 2 N at 1.94 Å and half has 2 N at 1.94 and 1.96 Å.", "The ground state leaves out spin–orbit coupling, which is strong on Rh, and can change or remove the moments, and with them the order and any gap."]}}